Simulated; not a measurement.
{"formula": "Zr4FeRh3", "space_group": "P4/mmm", "property": "Bader charges", "method": {"name": "r²SCAN, with Bader's analysis of the density", "program": "our DFT code", "known_error": "In our tests on over 100 crystals, our DFT code's and VASP's mean charges of an element differed by 0.01 e in the median, and by about 0.3 e at most, in perchlorates, where our DFT code's match a calculation with all the electrons."}, "notes": ["Sites are numbered by element in the order of the structure's list, and are given only where an element's atoms differ by 0.05 e or more.", "A Bader charge is not an oxidation state: in a salt it's usually smaller, and in an alloy it also counts how the atoms share the space.", "Our own script averages the atoms' charges, and gives any maximum of the density on a bond between two like atoms of a non-metal or metalloid to those atoms.", "Electrons between the atoms, as in an electride, count as an atom's unless the density has a maximum there.", "The remaining notes are on the crystal's structure and ground state.", "r²SCAN puts the magnetic metals Cr, Fe and Co too low in energy beside many of their compounds, so one that has been made can seem unstable, most of all where that element is among its competing phases.", "r²SCAN can give a metal moments that are too large, or that the real one lacks, and can choose the wrong order."], "structure": {"cell": {"a": 3.267, "c": 13.052}, "sites": [["Zr", "2g", 0, 0, 0.12], ["Zr", "2g", 0, 0, 0.3737], ["Fe", "1c", 0.5, 0.5, 0], ["Rh", "1d", 0.5, 0.5, 0.5], ["Rh", "2h", 0.5, 0.5, 0.2525]], "relaxed_in": "r²SCAN", "starting_structure": "a calculated one from the Alexandria database"}, "values": {"mean_charges_e": {"Zr": 1.48, "Fe": -1.19, "Rh": -1.57}, "charges_of_unlike_sites_e": {"Zr1": 1.36, "Zr2": 1.59}, "mean_basin_volumes_Å3": {"Zr": 13.9, "Fe": 18.4, "Rh": 21.8}}, "ground_state": {"method": "r²SCAN", "program": "our DFT code", "energy_above_hull_meV_per_atom": 59, "magnetic_order": "antiferromagnetic"}, "run_times": {"this_property": ["Our DFT code, r²SCAN single point with Bader charges (16 atoms, 338 k-points, spin-polarised): 49 s on 16 vCPUs (AMD EPYC)."]}}